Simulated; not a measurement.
{"formula": "La2O3", "space_group": "Ia-3", "property": "a dopant's or impurity's charge states, levels and formation energy", "of": {"defect": "Zn on La's site", "site": ["La", "24d", 0.2789, 0, 0.25]}, "series": ["Guests on La's site in La2O3 (Ia-3)", "Zn on La's site in different crystals"], "results": {"r²SCAN": {"method": {"name": "r²SCAN supercell at one k-point, searched from several starting structures in PBEsol, corrected for its size, and set against HSE06's band edges, with the energies of the states that are stable or nearly so from a larger supercell of 160 atoms", "program": "VASP 6.6.1 for the supercells and the alignment of the band edges, and our DFT code for the host's permittivities, gap in HSE06 and competing phases, with our own scripts for the search, the relaxations and the size correction", "known_error": "As it's run here, 23 levels of single acceptors were 0.20 eV from measured ones on average, or 48% of their mean depth, and mostly too deep. It gave no value for 1 more, which may be the harder ones. The tests of the method as it's run here weren't blind: the calculation, and our rules for which values count, were refined after results on those cases had been seen, though nothing was fitted to them. With earlier builds and no larger supercell, a blind test missed our pass mark on 15 acceptors, whose depths were 0.20 eV from measured ones on average (75% of the mean depth), and mostly too large. Formation energies were checked only for 8 interstitial 3d metals in Si, and were 0.43 eV (16%) from measured ones on average, and mostly too low.", "formation_energies": "They are VASP's, all lowered by 0.11 eV, which is our DFT code's difference from it on single points at a charge of −1, each with its own elements. That is because VASP's PAW files here are lighter."}, "values": {"host_band_gap_in_HSE06_eV": 4.92, "stable_charges": [3, 2, 1, -1], "further_charges_may_be_stable": true, "transition_levels": [{"charges": "+3/+2", "above_valence_band_eV": 0.62, "below_conduction_band_eV": 4.3}, {"charges": "+2/+1", "above_valence_band_eV": 0.91, "below_conduction_band_eV": 4.01}, {"charges": "+1/-1", "above_valence_band_eV": 1.1, "below_conduction_band_eV": 3.83}], "formation_energy_with_fermi_level_at_valence_band_top_eV": {"+3": 0.16, "+2": 0.79, "+1": 1.7, "-1": 3.89}, "formation_energy_with_fermi_level_in_mid_gap_eV": 1.43, "growth_for_these_energies": {"favours_the_defect": "most", "chemical_potentials_from_elements_at_0_K_eV": {"Zn": -2.18, "La": -7.53}, "in_equilibrium_with": ["O₂ gas at 1000 K and 1 bar", "solid ZnO from the Materials Project"]}, "unpaired_electrons": {"+3": 0, "+2": 1, "+1": 0, "-1": 0}}, "bader_charges": {"method": "Bader's partition of r²SCAN's density in our DFT code, on VASP's structures and spins, in units of e. They are usually much smaller than formal charges.", "by_the_cell's_charge": {"+3": {"guest": 1.26, "atom_that_it_replaces": 2.1, "nearest_neighbours": [{"element": "O", "count": 4, "mean_charge": -1.07, "in_the_perfect_crystal": -1.4}]}, "+2": {"guest": 1.26, "atom_that_it_replaces": 2.1, "nearest_neighbours": [{"element": "O", "count": 4, "mean_charge": -1.14, "in_the_perfect_crystal": -1.4}]}, "+1": {"atom_that_it_replaces": 2.1, "nearest_neighbours": [{"element": "O", "count": 4, "mean_charge": -1.21, "in_the_perfect_crystal": -1.4}]}, "−1": {"guest": 1.22, "atom_that_it_replaces": 2.1, "nearest_neighbours": [{"element": "O", "count": 3, "mean_charge": -1.37, "in_the_perfect_crystal": -1.4}]}}}, "second_code": {"method": "Our DFT code repeated the stable states in r²SCAN as single points on VASP's structures and spins, with its own PAW files and its own energies of the elements. It then searched each for a lower electronic state, with the spin free and the atoms held. The structures, the band edges, any change in a larger supercell and any hydrogen-like estimate are taken from the first calculation, so those aren't checked.", "levels_above_valence_band": {"(+3/+2)": {"VASP_eV": 0.62, "dft_eV": 0.65, "difference_as_percent_of_the_gap": 0.5}, "(+2/+1)": {"VASP_eV": 0.91, "dft_eV": 0.95, "difference_as_percent_of_the_gap": 0.8}, "(+1/−1)": {"VASP_eV": 1.1, "dft_eV": 1.11, "difference_as_percent_of_the_gap": 0.2}}, "formation_energy_from_the_elements_in_mid_gap": {"VASP_eV": 6.88, "dft_eV": 6.77}, "search_by_charge": {"+3": "It found no state more than 0.05 eV lower.", "+2": "It found no state more than 0.05 eV lower.", "+1": "It found no state more than 0.05 eV lower.", "−1": "It found no state more than 0.05 eV lower."}}, "g0w0": {"method": "Our DFT code ran G₀W₀ from r²SCAN, without spin–orbit coupling, on the host's own cell, with a k-mesh of 2×2×2, and on the defect's closed shells, with the supercell's 80 sites and one k-point. A closed shell's quasiparticle gives the level with the atoms held, and our own code corrects that for the cell's size, taking its charge as a point. VASP's energy of the relaxation that follows is added where an electron leaves, and subtracted where one arrives. A level that takes several electrons at once is the mean of its steps. These levels weren't converged in the cell's size or checked against measurements, and a d or f level can depend strongly on the functional from which G₀W₀ starts.", "host's_gap_eV": 5.26, "levels": {"(+3/+2)": {"r²SCAN's_level_as_percent_of_HSE06's_gap": 13, "G₀W₀'s_level_above_its_valence_band_eV": 0.99, "as_percent_of_its_gap": 19, "steps": [{"from_charge": 3, "to_charge": 2, "G₀W₀'s_level_with_the_atoms_held_eV": 4.07, "r²SCAN's_relaxation_energy_eV": 2.97, "change_in_a_larger_supercell_eV": -0.11}]}, "(+2/+1)": {"r²SCAN's_level_as_percent_of_HSE06's_gap": 18, "doubt": "Our DFT code warned of this quasiparticle, or it mixes several of r²SCAN's orbitals.", "G₀W₀'s_level_above_its_valence_band_eV": 0.53, "as_percent_of_its_gap": 10, "steps": [{"from_charge": 1, "to_charge": 2, "G₀W₀'s_level_with_the_atoms_held_eV": -0.12, "r²SCAN's_relaxation_energy_eV": 0.65, "change_in_a_larger_supercell_eV": -0.01}]}, "(+1/−1)": {"r²SCAN's_level_as_percent_of_HSE06's_gap": 22, "no_value_in_G₀W₀": "Some of the charge went to a band."}}}}, "HSE06": {"method": {"name": "HSE06 supercell at one k-point, with the atoms relaxed from where r²SCAN left them after a search in PBEsol, and corrected for its size, with r²SCAN's changes of energy in a larger supercell of 160 atoms", "program": "Our DFT code, after the semilocal runs in VASP 6.6.1, with our own scripts for the search, the relaxations and the size correction", "known_error": "As it's run here, 22 levels of single acceptors were 0.12 eV from measured ones on average, or 29% of their mean depth. It gave no value for 2 more, which may be the harder ones. The tests of the method as it's run here weren't blind: the calculation, and our rules for which values count, were refined after results on those cases had been seen, though nothing was fitted to them."}, "values": {"host_band_gap_eV": 4.94, "stable_charges": [3, 2, 1, -1], "transition_levels": [{"charges": "+3/+2", "above_valence_band_eV": 0.77, "below_conduction_band_eV": 4.18}, {"charges": "+2/+1", "above_valence_band_eV": 0.98, "below_conduction_band_eV": 3.97}, {"charges": "+1/-1", "above_valence_band_eV": 1.26, "below_conduction_band_eV": 3.68}], "further_charges_may_be_stable": true}}, "DD-RSH-CAM": {"method": {"name": "DD-RSH-CAM supercell at one k-point, with the atoms relaxed from where r²SCAN left them after a search in PBEsol, and corrected for its size, with r²SCAN's changes of energy in a larger supercell of 160 atoms", "program": "Our DFT code, after the semilocal runs in VASP 6.6.1, with our own scripts for the search, the relaxations and the size correction", "known_error": "As it's run here, 20 levels of single acceptors were 0.53 eV from measured ones on average, or 122% of their mean depth, and mostly too deep. We count that as a miss. It gave no value for 4 more, which may be the harder ones. The tests of the method as it's run here weren't blind: the calculation, and our rules for which values count, were refined after results on those cases had been seen, though nothing was fitted to them."}, "values": {"host_band_gap_eV": 6.22, "stable_charges": [3, 2, 1, -1], "transition_levels": [{"charges": "+3/+2", "above_valence_band_eV": 1.68, "below_conduction_band_eV": 4.53}, {"charges": "+2/+1", "above_valence_band_eV": 2.02, "below_conduction_band_eV": 4.2}, {"charges": "+1/-1", "above_valence_band_eV": 2.28, "below_conduction_band_eV": 3.94}], "further_charges_may_be_stable": true}}}, "formation_energy_from_the_elements_in_mid_gap": {"about": "The guest comes from its element at 0 K, and any atom that it replaces returns to its own, so no compound limits their chemical potentials. The Fermi level is in the middle of HSE06's gap, and each method has its own lowest charge there. The elements have r²SCAN's structures and magnetic orders in each method, but for weak moments and moves worth under 0.05 eV, and any change that r²SCAN found in a larger supercell is added in each. Unless it's noted otherwise, the r²SCAN and rev-vdW-DF2 values are VASP's, shifted by our DFT code's difference from it on single points in r²SCAN. The HSE06 value comes from the same code and supercells as its levels, with no dispersion forces. The rev-vdW-DF2 value comes from single points in VASP on r²SCAN's structures and spins, at each charge within 0.5 eV of the lowest in r²SCAN. HSE06's and rev-vdW-DF2's formation energies haven't been checked against measurements. HSE06's value rests on elemental La, and a hybrid is poorly suited to a metal with partly filled d bands.", "r²SCAN": {"program": "VASP, shifted towards our DFT code", "charge": -1, "energy_eV": 6.77}, "HSE06": {"program": "our DFT code", "charge": -1, "energy_eV": 6.68, "by_charge_with_fermi_level_at_valence_band_top_eV": {"+3": 4.89, "+2": 5.66, "+1": 6.63, "−1": 9.16}}, "rev-vdW-DF2": {"program": "VASP, shifted towards our DFT code", "charge": -1, "energy_eV": 6.44}, "agreement": {"on_the_sign": "they agree", "spread_eV": 0.33, "spread_as_percent_of_the_mean_size": 5}}, "explaining_quantities": {"about": "These are for the first supercell, and the charges that came out stable, except those whose energy is only an estimate. Each functional relaxes from the last one's structure, and stops once it's predicted to gain under 8 meV more (16 in r²SCAN, after its first step), so distances may be a few hundredths of an Å off its own minimum, or still the last one's. One k-point can split bonds that should be equal, by as much as 6% for a soft centre in a narrow gap, and so a splitting of that size doesn't show a real distortion. A guest's move off its site may be false too. Orbitals are Kohn–Sham ones at the supercell's one k-point, which misses the band edges, and count from that functional's own valence-band top with no correction for the cell's charge, so they aren't transition levels. The nearest atoms needn't all be bonded.", "host_band_edges_on_r²SCAN's_structure_with_the_mean_potentials_aligned": {"r²SCAN": {"valence_band_top_eV": 0.0, "conduction_band_bottom_eV": 3.9}, "HSE06": {"valence_band_top_eV": -0.68, "conduction_band_bottom_eV": 4.25}}, "host_static_permittivity_in_r²SCAN_principal_values": [17.3, 17.3, 17.3], "r²SCAN": {"moments_and_shares": "within VASP's atomic spheres", "nearest_atoms_of_the_replaced_atom_Å": {"O": [2.42, 2.42, 2.42, 2.42, 2.5, 2.5]}, "by_charge": {"+3": {"nearest_atoms_Å": {"O": [1.91, 1.92, 2.01, 2.14, 2.93, 2.95]}, "guest_off_its_site_Å": 0.96, "largest_move_of_a_host_atom_Å": 2.16, "the_cell's_moment_μB": 0, "highest_filled_orbital": {"eV": 0.02, "percent_on_the_guest": 13}, "lowest_empty_orbital": {"eV": 2.73, "percent_on_the_guest": 2}}, "+2": {"nearest_atoms_Å": {"O": [1.95, 1.95, 2.03, 2.07, 2.87], "La": [3.19]}, "guest_off_its_site_Å": 0.8, "largest_move_of_a_host_atom_Å": 2.2, "the_cell's_moment_μB": 1, "moment_on_the_guest_μB": 0.0, "highest_filled_orbital": {"eV": 0.01, "percent_on_the_guest": 10}, "lowest_empty_orbital": {"eV": 0.92, "percent_on_the_guest": 1}}, "+1": {"nearest_atoms_Å": {"O": [1.98, 2.02, 2.02, 2.06, 2.84], "La": [3.26]}, "guest_off_its_site_Å": 0.74, "largest_move_of_a_host_atom_Å": 1.5, "the_cell's_moment_μB": 0, "highest_filled_orbital": {"eV": 0.18, "percent_on_the_guest": 6}, "lowest_empty_orbital": {"eV": 3.54, "percent_on_the_guest": 2}}, "-1": {"nearest_atoms_Å": {"O": [1.95, 1.95, 1.95, 3.33, 3.33], "La": [3.57]}, "guest_off_its_site_Å": 0.84, "largest_move_of_a_host_atom_Å": 0.43, "the_cell's_moment_μB": 0, "highest_filled_orbital": {"eV": 0.02, "percent_on_the_guest": 0}, "lowest_empty_orbital": {"eV": 4.13, "percent_on_the_guest": 4}}}}, "HSE06": {"moments_and_shares": "Hirshfeld's and Voronoi's, in our DFT code", "nearest_atoms_of_the_replaced_atom_Å": {"O": [2.42, 2.42, 2.42, 2.43, 2.5, 2.5]}, "by_charge": {"+3": {"nearest_atoms_Å": {"O": [1.92, 1.93, 2.0, 2.17, 2.92, 2.93]}, "guest_off_its_site_Å": 0.97, "largest_move_of_a_host_atom_Å": 2.17, "the_cell's_moment_μB": 0, "highest_filled_orbital": {"eV": -0.04, "percent_on_the_guest": 4}, "lowest_empty_orbital": {"eV": 4.57, "percent_on_the_guest": 4}}, "+2": {"nearest_atoms_Å": {"O": [1.94, 1.95, 2.01, 2.14, 2.87], "La": [3.15]}, "guest_off_its_site_Å": 0.89, "largest_move_of_a_host_atom_Å": 2.13, "the_cell's_moment_μB": 1, "moment_on_the_guest_μB": 0.0, "highest_filled_orbital": {"eV": -0.01, "percent_on_the_guest": 2}, "lowest_empty_orbital": {"eV": 2.5, "percent_on_the_guest": 1}}, "+1": {"nearest_atoms_Å": {"O": [1.99, 2.03, 2.03, 2.05, 2.83], "La": [3.26]}, "guest_off_its_site_Å": 0.74, "largest_move_of_a_host_atom_Å": 1.53, "the_cell's_moment_μB": 0, "highest_filled_orbital": {"eV": 0.28, "percent_on_the_guest": 2}, "lowest_empty_orbital": {"eV": 4.96, "percent_on_the_guest": 2}}, "-1": {"nearest_atoms_Å": {"O": [1.95, 1.96, 1.96, 3.31, 3.33], "La": [3.59]}, "guest_off_its_site_Å": 0.84, "largest_move_of_a_host_atom_Å": 0.42, "the_cell's_moment_μB": 0, "highest_filled_orbital": {"eV": 0.01, "percent_on_the_guest": 0}, "lowest_empty_orbital": {"eV": 5.19, "percent_on_the_guest": 4}}}}, "DD-RSH-CAM": {"moments_and_shares": "Hirshfeld's and Voronoi's, in our DFT code", "nearest_atoms_of_the_replaced_atom_Å": {"O": [2.41, 2.41, 2.43, 2.43, 2.49, 2.49]}, "by_charge": {"+3": {"nearest_atoms_Å": {"O": [1.93, 1.94, 1.99, 2.15, 2.89, 2.9]}, "guest_off_its_site_Å": 0.95, "largest_move_of_a_host_atom_Å": 2.2, "the_cell's_moment_μB": 0, "highest_filled_orbital": {"eV": -0.07, "percent_on_the_guest": 1}, "lowest_empty_orbital": {"eV": 5.98, "percent_on_the_guest": 4}}, "+2": {"nearest_atoms_Å": {"O": [1.94, 1.94, 1.99, 2.14, 2.86], "La": [3.13]}, "guest_off_its_site_Å": 0.9, "largest_move_of_a_host_atom_Å": 2.18, "the_cell's_moment_μB": 1, "moment_on_the_guest_μB": 0.0, "highest_filled_orbital": {"eV": -0.01, "percent_on_the_guest": 0}, "lowest_empty_orbital": {"eV": 4.59, "percent_on_the_guest": 1}}, "+1": {"nearest_atoms_Å": {"O": [2.0, 2.03, 2.03, 2.04, 2.84], "La": [3.26]}, "guest_off_its_site_Å": 0.73, "largest_move_of_a_host_atom_Å": 1.58, "the_cell's_moment_μB": 0, "highest_filled_orbital": {"eV": 0.17, "percent_on_the_guest": 1}, "lowest_empty_orbital": {"eV": 6.24, "percent_on_the_guest": 2}}, "-1": {"nearest_atoms_Å": {"O": [1.96, 1.96, 1.97, 3.29, 3.31], "La": [3.59]}, "guest_off_its_site_Å": 0.83, "largest_move_of_a_host_atom_Å": 0.42, "the_cell's_moment_μB": 0, "highest_filled_orbital": {"eV": 0.01, "percent_on_the_guest": 0}, "lowest_empty_orbital": {"eV": 6.48, "percent_on_the_guest": 4}}}}}, "structure": {"host": {"relaxed_in": "r²SCAN", "relaxed_by": "our DFT code", "cell": {"a": 11.379}, "sites": [["La", "8a", 0, 0, 0], ["La", "24d", 0.2789, 0, 0.25], ["O", "48e", 0.102, 0.1393, 0.6285]], "starting_structure": "a calculated one from the Materials Project"}, "defect_in_r²SCAN": {"supercell_vectors_Å": [[0.0, 0.0, -11.379], [0.0, 11.379, 0.0], [11.379, 0.0, 0.0]], "the_16_nearest_atoms_from_the_guest_by_charge_Å": {"+3": [["O", -1.67, 0.89, 0.25], ["O", 0.85, -1.54, 0.76], ["O", 1.31, 1.45, 0.46], ["O", 0.17, -0.26, -2.11], ["O", 0.71, 0.98, -2.67], ["O", 1.13, -1.42, -2.32], ["La", -0.35, 2.44, 1.93], ["La", 2.54, -0.1, 1.93], ["La", -3.16, -0.15, 1.89], ["O", 1.06, 1.06, 3.5], ["La", -0.38, -3.3, 1.91], ["O", -1.59, -1.59, 3.1], ["La", 2.5, 2.67, -1.22], ["La", 2.48, -2.93, -0.55], ["O", -2.01, 1.46, 3.34], ["O", 3.96, -1.27, 0.31]], "+2": [["O", -1.69, 0.86, 0.45], ["O", 0.8, -1.56, 0.86], ["O", 1.3, 1.44, 0.61], ["O", 0.01, -0.01, -2.07], ["O", 0.69, 1.14, -2.54], ["La", -0.38, 2.39, 2.08], ["La", 2.49, -0.15, 2.06], ["O", 1.57, -2.03, -2.41], ["La", 2.47, 2.67, -1.07], ["La", -3.19, -0.18, 2.06], ["La", 2.47, -2.99, -0.44], ["La", -0.4, -3.31, 2.05], ["O", 1.01, 1.02, 3.64], ["O", -1.63, -1.62, 3.27], ["La", -3.18, 2.67, -0.47], ["O", 3.94, -1.31, 0.48]], "+1": [["O", -1.66, 0.96, 0.48], ["O", -0.26, -1.05, -1.71], ["O", 0.91, -1.46, 1.06], ["O", 1.3, 1.49, 0.59], ["O", 1.13, -1.6, -2.06], ["La", -0.32, 2.47, 2.09], ["La", 2.55, 0.0, 2.09], ["O", 1.21, 1.7, -2.81], ["La", -3.15, -0.06, 2.1], ["La", 2.48, -2.86, -0.32], ["La", -0.35, -3.19, 2.12], ["La", 2.45, 2.77, -1.11], ["O", -1.6, -1.49, 3.32], ["O", 1.06, 1.14, 3.69], ["O", 3.99, -1.2, 0.52], ["La", -3.13, 2.79, -0.41]], "-1": [["O", 1.29, -0.95, 1.1], ["O", -1.01, -0.72, -1.51], ["O", -1.05, 1.43, 0.81], ["O", 2.2, -1.43, -2.04], ["O", 2.17, 2.25, 1.14], ["La", -2.58, 0.39, 2.44], ["O", 1.73, 2.05, -2.38], ["La", -2.56, -2.44, -0.74], ["La", 0.24, -2.75, 2.4], ["La", 0.31, 2.89, 2.38], ["La", 0.32, -2.08, -3.23], ["La", 3.06, 0.45, 2.34], ["O", -1.01, -1.07, 3.6], ["La", 3.07, -2.39, -0.14], ["O", -3.75, -1.2, 0.97], ["La", -2.53, 3.22, -0.1]]}}}, "notes": {"on all the methods": ["Charges from +3 to −1 were calculated, in a supercell of 80 atoms whose images lie 11.4 Å apart. There, at one mean-value k-point, away from Γ, VASP relaxed 129 defect structures with PBEsol, and then, with r²SCAN, the best at each charge that the defect held. A relaxation stops, often at its first step in the second functional, once it is predicted to gain under 4 meV more in the first or 8 meV in the second (16 after its first step), and that gain is counted. One that runs out of steps may have up to 50 meV left. The size correction (after Kumagai and Oba) uses a static permittivity of 17.3. Of the structures in PBEsol, 60 began from random distortions on the reported site, at charges of +3, +2, +1, 0 and −1, and 16 of these came to no usable end. Where PBEsol left other forms near the best there, the lowest few were relaxed in r²SCAN too. Last, ten in PBEsol began from the best structure of a nearby charge. That stage found no clearly lower state that is counted. Since the first supercell's size can decide between close structures, two more of them, at charges of +1 and −1, were relaxed in r²SCAN in a larger one too. No clearly lower state came of that. Each of two sites of La had its own search through the charges. The numbers here are for the site La2, on which the defect costs least in r²SCAN, to within 0.05 eV, at a charge of +1.", "Much of the conduction-band bottom lies on La, whose 4f levels r²SCAN misplaces, so the defect's levels are less sure than usual.", "The levels on the other site are only for information, and are from r²SCAN's energies in the first supercell, counted from HSE06's valence-band top. On La1 it costs 0.07 eV more in mid-gap, and has (+2/+1) at 0.88 eV; (+1/−1) at 1.14 eV; (−1/−3) at 4.38 eV.", "This Zn has no valence electron left to give once the defect's charge is −1, so at +1 and +3 the further holes are on the host's atoms.", "Only the nearest neighbours are listed, so longer bonds may be left out.", "An element's sites are numbered in the order in which the structure lists them.", "Every value leaves out spin–orbit coupling, which in r²SCAN hardly changes the host's gap.", "The host was relaxed with its symmetry kept. On a coarser k-mesh that both codes took, VASP's gap with the supercell's PAW files differs from our DFT code's in HSE06 by +0.018 eV (+0.4%), and in DD-RSH-CAM by −0.001 eV (+0.0%).", "DD-RSH-CAM's share of exact exchange comes from the electronic permittivity in r²SCAN, and wasn't made self-consistent. Fitted to the screening in the random-phase approximation on r²SCAN's bands, its inverse range is 1.35 Å⁻¹.", "The search can still miss a lower structure. In 91 settled defects of a random sample, twelve further random starting structures at each charge that they held lowered the least energy at some Fermi level by over 0.1 eV in 11, in r²SCAN's first supercell. The median of those falls was 0.4 eV (17% of the gap), and the largest 1.9 eV. Counting unstable charges too, 27 of 424 states fell by over 0.1 eV. This record's values include no such further random structures.", "To scale any error here, 0.1 eV is 2% of this crystal's gap in HSE06. The tests and other runs of ours that the methods' notes cite mostly used earlier builds of the programs."], "on r²SCAN": ["Aligned by the mean electrostatic potential, HSE06's valence-band top lies 0.67 eV below r²SCAN's, and its conduction-band bottom 0.35 eV above r²SCAN's, whose gap is 3.90 eV with the supercell's settings. Unless it is said below, a deep level stays put while those edges move, so its depth changes by that edge's shift.", "With r²SCAN, VASP also relaxed the states that are stable or nearly so in a larger supercell, of 160 atoms whose images lie 16.1 Å apart, and corrected them likewise. That changed their energies by +0.14 eV at +3, +0.03 eV at +2, +0.03 eV at +1, +0.01 eV at 0 and +0.02 eV at −1. One more state was run in that cell, but at a charge of 0, not every run there finished and came to rest, so its energy is less sure. The results include those changes, while the structures and the relaxation that follows a capture are the first cell's. Any other charge takes the change of the nearest one that was repeated. Counting from the valence-band top, the first cell alone gave (+3/+2) at 0.73 eV; (+2/+1) at 0.92 eV; (+1/−1) at 1.10 eV. A still larger cell might move (+3/+2) by up to as much again, either way.", "The level (+1/−1) takes more than one electron at once, but there the charge 0 lies 0.09 eV higher with its hole self-trapped (and its self-interaction taken out), so near that a negative U isn't shown.", "At a charge of −1, it has 3 O at 1.95 Å, where La had 6 O at 2.42 to 2.50 Å (of which 3 O are now 3.33 to 3.59 Å away), and lies 0.8 Å off the site. At a charge of +1, it has 4 O at 1.98 to 2.06 Å, where La had 6 O at 2.42 to 2.50 Å (of which 2 O are now 2.84 to 3.50 Å away), and lies 0.7 Å off the site, and one O atom has moved 1.5 Å towards the defect's site, and two O have formed a bond of 1.54 Å. At a charge of +2, with one unpaired electron and 89% of the atoms' spin on three O, it has 4 O at 1.95 to 2.07 Å, where La had 6 O at 2.42 to 2.50 Å (of which 2 O are now 2.87 to 3.52 Å away), and lies 0.8 Å off the site, and one O atom has moved 2.2 Å off its site, and two O have formed a bond of 1.42 Å. At a charge of +3, it has 4 O at 1.91 to 2.14 Å, where La had 6 O at 2.42 to 2.50 Å (of which 2 O are now 2.94 Å away), and lies 1.0 Å off the site, and one O atom has moved 2.2 Å off its site, and two O have formed a bond of 1.46 Å.", "The following capture's numbers are only for information, and aren't settled, since one of its two states is never stable. At a charge of 0 the defect can capture an electron from the conduction-band bottom, which frees 3.92 eV. The atoms then move, by 3.2 amu^½ Å in mass-weighted distance, and give 1.06 eV to phonons, so the emission peaks at 2.86 eV. Of that relaxation, 0.32 eV is the correction for the cell's size, mostly for the ions' polarisation beyond it. The motion and its forces are only those within the cell. By the forces that set off that motion, the phonons' mean energy is 40 meV, and so the Huang–Rhys factor is 26. That makes the band 0.49 eV wide at half its height in the cold, and 0.60 eV at 300 K. The two states' parabolas cross 1.9 eV up, which is the classical barrier to capture without light. Any error in HSE06's gap passes into these energies. This capture is at the level (0/−1), 1.00 eV above the valence-band top and 3.92 eV below the conduction-band bottom. That isn't among the levels above, since the state at a charge of 0 misses being stable by 0.09 eV where it comes nearest. In that state the hole traps itself. 77% of its orbital is on one O, with 8% on another O nearby. The first O's 3 bonds to La, of 2.34 Å, lengthen by between 0.09 and 0.18 Å.", "With the Fermi level at the valence-band top, the formation energy is 2.89 eV at a charge of 0. By these runs that charge is never stable.", "O₂ is taken as no richer than at 1000 K and 1 bar, and all else is at 0 K. With the Fermi level less than 1.03 eV below the conduction-band bottom its energy is below zero, so it would form until it had pushed the Fermi level back.", "The level (+3/+2) lies inside r²SCAN's own valence band, and would leave the gap if it moved with that edge to HSE06's. HSE06 often makes so wide a gap too narrow, by a few tenths of an eV or, in the widest, by over 2 eV, so levels may lie further from one edge or both than is given, and one just inside the true gap may be missed. The edges' error also passes into the formation energies of charged states, and of those with a shallow or localised carrier.", "At a charge of +3, some of the holes are in a bond between the host's own O atoms. In r²SCAN the lowest such bond that we found in the perfect crystal, calculated likewise, has its own level (+2/0) 0.42 eV above the valence-band top. To move two of the defect's holes into one far away would cost 0.69 eV at +3. The perfect crystal wasn't tried with several such bonds, which may attract each other, so a level at which a second one forms may still be the host's.", "The chemical potentials rest on energies at 0 K in r²SCAN, by our DFT code, of the elements, the host and any competing phases, each relaxed within its symmetry and searched for lower magnetic states in small cells. Those phases were picked from lists of known and predicted crystals by earlier calculations and learned potentials' estimates, so one may have been missed. Unmeasured cells that seem to be only the host with a little of the guest weren't counted.", "Between the charges +3 and +2 this Zn's Bader charge changes by only 0.01 e, so the carriers that make that difference probably lie mostly on the host's atoms.", "Between the charges +2 and +1 this Zn's Bader charge changes by only 0.01 e, so the carriers that make that difference probably lie mostly on the host's atoms.", "Between the charges +1 and −1 this Zn's Bader charge changes by only 0.05 e, so the carriers that make that difference probably lie mostly on the host's atoms."], "on HSE06": ["Our DFT code then relaxed the perfect cell and seven of the defect's structures in HSE06, on the same lattice. The perfect cell's atoms moved by up to 0.01 Å, which gained 0.01 eV, and the defect's structures were given the same moves beforehand. The valence-band top and the gap of 4.94 eV are HSE06's by our DFT code for the crystal's own cell, whose atoms were relaxed likewise, but on a k-mesh and with its symmetry kept. That widened the gap by 0.02 eV.", "At each structure's end our DFT code searched for a lower electronic state, with the net spin free. The atoms were held in that search, so it can miss a state that is lower only once they have moved. For the states that count it found none more than 0.03 eV lower.", "With r²SCAN, VASP also relaxed the states that are stable or nearly so in a larger supercell, of 160 atoms whose images lie 16.1 Å apart, and corrected them likewise. That changed their energies by +0.14 eV at +3, +0.03 eV at +2, +0.03 eV at +1, +0.01 eV at 0 and +0.02 eV at −1. One more state was run in that cell, but at a charge of 0, not every run there finished and came to rest, so its energy is less sure. HSE06 wasn't run in that cell, and its energies at those charges are given the same changes. A still larger cell might move a level by up to as much again, either way. Any other charge takes the change of the nearest one that was repeated.", "As the Fermi level rises through the gap, the defect's charge goes from +3 to +2, then +1, then −1. (+3/+2) lies 0.77 eV above the valence-band top and 4.18 eV below the conduction-band bottom. (+2/+1) lies 0.98 eV above the valence-band top and 3.97 eV below the conduction-band bottom. (+1/−1) lies 1.26 eV above the valence-band top and 3.68 eV below the conduction-band bottom. It takes more than one electron at once (negative U), and there the charge 0 lies 0.45 eV higher.", "Counting from the valence-band top, the study from r²SCAN's energies, in HSE06's gap of 4.92 eV on r²SCAN's structure, has (+3/+2) at 0.62 eV; (+2/+1) at 0.91 eV; (+1/−1) at 1.10 eV.", "At a charge of −1, it has 3 O at 1.96 Å, where La had 6 O at 2.42 to 2.50 Å (of which 3 O are now 3.31 to 3.59 Å away), and lies 0.8 Å off the site. At a charge of +1, it has 4 O at 1.99 to 2.05 Å, where La had 6 O at 2.42 to 2.50 Å (of which 2 O are now 2.83 to 3.49 Å away), and lies 0.7 Å off the site, and one O atom has moved 1.5 Å towards the defect's site, and two O have formed a bond of 1.48 Å. At a charge of +2, with one unpaired electron and 89% of the atoms' spin on two O, it has 4 O at 1.94 to 2.14 Å, where La had 6 O at 2.42 to 2.50 Å (of which 2 O are now 2.87 to 3.59 Å away), and lies 0.9 Å off the site, and one O atom has moved 2.1 Å off its site, and two O have formed a bond of 1.32 Å. At a charge of +3, it has 4 O at 1.92 to 2.17 Å, where La had 6 O at 2.42 to 2.50 Å (of which 2 O are now 2.93 Å away), and lies 1.0 Å off the site, and one O atom has moved 2.2 Å off its site, and two O have formed a bond of 1.42 Å.", "The defect's own relaxation in HSE06 gained 0.12 eV at +3, 0.24 eV at +2, 0.07 eV at +1, 0.03 eV at 0 and 0.02 eV at −1.", "The following capture's numbers are only for information, and aren't settled, since one of its two states isn't counted as stable. At a charge of 0 the defect can capture an electron from the conduction-band bottom, which frees 4.14 eV. Of that relaxation, 0.31 eV is the correction for the cell's size, mostly for the ions' polarisation beyond it. The motion and its forces are only those within the cell. By the forces that set off that motion, the phonons' mean energy is 39 meV, and so the Huang–Rhys factor is 32. That makes the band 0.52 eV wide at half its height in the cold, and 0.66 eV at 300 K. The two states' parabolas cross 1.6 eV up, which is the classical barrier to capture without light. Any error in HSE06's gap passes into these energies. This capture is at the level (0/−1), 0.81 eV above the valence-band top and 4.14 eV below the conduction-band bottom. That isn't among the levels above, since the state at a charge of 0 misses being stable by 0.45 eV where it comes nearest. In that state, with one unpaired electron and 84% of the atoms' spin on one O, it has 3 O at 1.94 to 1.97 Å, where La had 6 O at 2.42 to 2.50 Å (of which 3 O are now 3.29 to 3.59 Å away), and lies 0.8 Å off the site.", "The charge +2 is stable by only 0.10 eV, which is within this method's error, so it may not be stable at all. HSE06 often makes so wide a gap too narrow, by a few tenths of an eV or, in the widest, by over 2 eV, so levels may lie further from one edge or both than is given, and one just inside the true gap may be missed.", "The search didn't go past a charge of +3, at which two O are bonded to each other. Such a state can often take a further hole, so a higher charge may be stable.", "The search can miss holes that are trapped on separate anions, and the hybrid was given a further start for them only where its notes say so, on one choice of atoms. So a state with several holes may lie lower than any here, by some tenths of an eV or more, which would move or add levels on the valence band's side.", "At a charge of +3, some of the holes are in a bond between the host's own O atoms. In HSE06 the lowest such bond that we found in the perfect crystal, calculated likewise, has its own level (+2/0) 0.59 eV above the valence-band top. To move two of the defect's holes into one far away would cost 0.56 eV at +3. The perfect crystal wasn't tried with several such bonds, which may attract each other, so a level at which a second one forms may still be the host's."], "on DD-RSH-CAM": ["Our DFT code then relaxed the perfect cell and seven of the defect's structures in DD-RSH-CAM, on the same lattice. The perfect cell's atoms moved by up to 0.01 Å, which gained 0.02 eV, and the defect's structures were given the same moves beforehand. The valence-band top and the gap of 6.22 eV are DD-RSH-CAM's by our DFT code for the crystal's own cell, whose atoms were relaxed likewise, but on a k-mesh and with its symmetry kept. That widened the gap by 0.03 eV. DD-RSH-CAM's share of exact exchange falls from 100% at short range to 25% at long range, which is the inverse of the crystal's electronic permittivity, and is half way between at 0.4 Å.", "At each structure's end our DFT code searched for a lower electronic state, with the net spin free. The atoms were held in that search, so it can miss a state that is lower only once they have moved. For the states that count it found none more than 0.03 eV lower.", "With r²SCAN, VASP also relaxed the states that are stable or nearly so in a larger supercell, of 160 atoms whose images lie 16.1 Å apart, and corrected them likewise. That changed their energies by +0.14 eV at +3, +0.03 eV at +2, +0.03 eV at +1, +0.01 eV at 0 and +0.02 eV at −1. One more state was run in that cell, but at a charge of 0, not every run there finished and came to rest, so its energy is less sure. DD-RSH-CAM wasn't run in that cell, and its energies at those charges are given the same changes. A still larger cell might move a level by up to as much again, either way. Any other charge takes the change of the nearest one that was repeated.", "As the Fermi level rises through the gap, the defect's charge goes from +3 to +2, then +1, then −1. (+3/+2) lies 1.68 eV above the valence-band top and 4.53 eV below the conduction-band bottom. (+2/+1) lies 2.02 eV above the valence-band top and 4.20 eV below the conduction-band bottom. (+1/−1) lies 2.28 eV above the valence-band top and 3.94 eV below the conduction-band bottom. It takes more than one electron at once (negative U), and there the charge 0 lies 0.21 eV higher.", "Counting from the valence-band top, the study from r²SCAN's energies, in HSE06's gap of 4.9 eV, has (+3/+2) at 0.62 eV; (+2/+1) at 0.91 eV; (+1/−1) at 1.10 eV. That puts (+3/+2) 4.30 eV, (+2/+1) 4.01 eV and (+1/−1) 3.83 eV below HSE06's conduction-band bottom.", "At a charge of −1, it has 3 O at 1.96 Å, where La had 6 O at 2.41 to 2.49 Å (of which 3 O are now 3.29 to 3.62 Å away), and lies 0.8 Å off the site. At a charge of +1, it has 4 O at 2.00 to 2.04 Å, where La had 6 O at 2.41 to 2.49 Å (of which 2 O are now 2.84 to 3.50 Å away), and lies 0.7 Å off the site, and one O atom has moved 1.6 Å towards the defect's site, and two O have formed a bond of 1.46 Å. At a charge of +2, with one unpaired electron and 94% of the atoms' spin on two O, it has 4 O at 1.94 to 2.14 Å, where La had 6 O at 2.41 to 2.49 Å (of which 2 O are now 2.86 to 3.61 Å away), and lies 0.9 Å off the site, and one O atom has moved 2.2 Å off its site, and two O have formed a bond of 1.29 Å. At a charge of +3, it has 4 O at 1.93 to 2.15 Å, where La had 6 O at 2.41 to 2.49 Å (of which 2 O are now 2.89 Å away), and lies 0.9 Å off the site, and one O atom has moved 2.2 Å off its site, and two O have formed a bond of 1.40 Å.", "The defect's own relaxation in DD-RSH-CAM gained 0.26 eV at +3, 0.47 eV at +2, 0.12 eV at +1, 0.06 eV at 0 and 0.03 eV at −1.", "The following capture's numbers are only for information, and aren't settled, since one of its two states isn't counted as stable. At a charge of 0 the defect can capture an electron from the conduction-band bottom, which frees 4.14 eV. The atoms then move, by 4.0 amu^½ Å in mass-weighted distance, and give 1.37 eV to phonons, so the emission peaks at 2.77 eV. Of that relaxation, 0.32 eV is the correction for the cell's size, mostly for the ions' polarisation beyond it. The motion and its forces are only those within the cell. By the forces that set off that motion, the phonons' mean energy is 40 meV, and so the Huang–Rhys factor is 34. That makes the band 0.55 eV wide at half its height in the cold, and 0.68 eV at 300 K. The two states' parabolas cross 1.4 eV up, which is the classical barrier to capture without light. Any error in DD-RSH-CAM's gap passes into these energies. This capture is at the level (0/−1), 2.07 eV above the valence-band top and 4.14 eV below the conduction-band bottom. That isn't among the levels above, since the state at a charge of 0 misses being stable by 0.21 eV where it comes nearest. In that state, with one unpaired electron and 90% of the atoms' spin on one O, it has 3 O at 1.94 to 1.97 Å, where La had 6 O at 2.41 to 2.49 Å (of which 3 O are now 3.28 to 3.65 Å away), and lies 0.9 Å off the site.", "In our tests on oxides of Zn, Cd or main-group metals, DD-RSH-CAM's gap was usually wider than the measured one, in nine of them by 0.7 eV on average. So this gap may be too wide, and levels may lie nearer one edge or both than is given.", "The search didn't go past a charge of +3, at which two O are bonded to each other. Such a state can often take a further hole, so a higher charge may be stable.", "The search can miss holes that are trapped on separate anions, and the hybrid was given a further start for them only where its notes say so, on one choice of atoms. So a state with several holes may lie lower than any here, by some tenths of an eV or more, which would move or add levels on the valence band's side.", "At a charge of +3, some of the holes are in a bond between the host's own O atoms. In DD-RSH-CAM the lowest such bond that we found in the perfect crystal, calculated likewise, has its own level (+2/0) 1.57 eV above the valence-band top. To move two of the defect's holes into one far away would cost 0.57 eV at +3. The perfect crystal wasn't tried with several such bonds, which may attract each other, so a level at which a second one forms may still be the host's."]}, "run_times": ["HSE06 single point, with a search for lower states, in our DFT code (80 atoms): 20 s on one H100.", "HSE06 relaxation, with a search for lower states, in our DFT code (80 atoms): 20 s on one H100.", "HSE06 band edges of the host in our DFT code (40 atoms): 65 s on 16 vCPUs (Intel Xeon).", "HSE06 relaxation of the host's own cell in our DFT code (40 atoms): 213 s on 8 vCPUs (Intel Xeon).", "HSE06 band edges of the host in our DFT code (40 atoms): 107 s on 8 vCPUs (AMD EPYC).", "HSE06 relaxation, with a search for lower states, in our DFT code, 7 runs (80 atoms): 753 to 5,329 s each on 8 vCPUs (AMD EPYC, Intel Xeon).", "DD-RSH-CAM single point, with a search for lower states, in our DFT code, 2 runs (80 atoms): 868 to 1,018 s each on 8 vCPUs (AMD EPYC, Intel Xeon).", "DD-RSH-CAM relaxation, with a search for lower states, in our DFT code, 8 runs (80 atoms): 792 to 12,853 s each on 8 vCPUs (AMD EPYC, Intel Xeon).", "DD-RSH-CAM band edges of the host in our DFT code (40 atoms): 56 s on 16 vCPUs (AMD EPYC).", "DD-RSH-CAM relaxation of the host's own cell in our DFT code (40 atoms): 200 s on 8 vCPUs (AMD EPYC).", "DD-RSH-CAM band edges of the host in our DFT code (40 atoms): 292 s on 8 vCPUs (Intel Xeon).", "HSE06 single point, with a search for lower states, in our DFT code (80 atoms): 520 s on 8 vCPUs (Intel Xeon).", "HSE06 single point of a reference in our DFT code, 2 runs (2 to 4 atoms): 28 to 67 s each on 8 vCPUs (AMD EPYC).", "r²SCAN single point, with a search for lower states, in our DFT code, 5 runs (80 atoms): 114 to 408 s each on 8 vCPUs (AMD EPYC, Intel Xeon).", "r²SCAN single point of a reference in our DFT code, 2 runs (2 to 4 atoms): 5 to 6 s each on 8 vCPUs (AMD EPYC).", "G₀W₀ of the host in our DFT code (40 atoms): 53 s on 16 vCPUs (AMD EPYC).", "G₀W₀ of a doped supercell in our DFT code, 3 runs (80 atoms): 126 to 290 s each on 16 vCPUs (AMD EPYC, Intel Xeon)."]}